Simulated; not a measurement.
{"formula": "NbO2F", "space_group": "P-1", "property": "orbital make-up of the electronic states", "method": {"name": "r²SCAN, with Löwdin's projections of the states", "program": "our DFT code", "known_error": "In our tests on 61 crystals, our DFT code and VASP agreed within 0.05 eV on a centre and 1 point on a share nine times in ten, but another choice of orbitals often changes a share by 10 to 60% of itself, and typically moves a centre by 0.1 eV, or by 0.3 for an early metal's d and 0.7 for a metal's p."}, "notes": ["Our DFT code projects the states on free atoms' orbitals, made orthogonal by Löwdin's method, and our own script averages over energy, so counts and shares are approximate.", "A shell's centre is the mean energy of the middle 80% of its filled states, over all its element's atoms, and its marks are the means around their 10% and 90% points. Its count includes its share of the bonds, so a formally empty shell has one too.", "What a shell has below the lowest energy that is counted, as in the 2s bands of N, O and F, is left out, so its count can be short.", "Energies are from the valence-band top, and states are counted down to −12 eV. A shell may have gaps between its marks, so its centre is a mean and needn't be a level. Weight in a distant band can pull a mark far out, and the centre too.", "The shares of the highest filled and the lowest empty state are means over any states that are degenerate with them. Those within 0.3 eV can differ, since a flatter band nearby can outweigh that state.", "The rest of the states lies in shells that aren't named, such as most elements' outer s, or in no orbital, as between the atoms. Most metals' empty p shells aren't projected on, so their neighbours' counts and shares take in part of that weight.", "The remaining notes are on the crystal's structure and ground state.", "The gap in r²SCAN is typically 20 to 30% too narrow, by our tests."], "structure": {"cell": {"a": 5.472, "b": 5.577, "c": 13.614, "alpha": 87.02, "beta": 88.96, "gamma": 61.5}, "sites": [["Nb", "2i", 0.1235, 0.2064, 0.917], ["Nb", "2i", 0.1787, 0.1608, 0.4166], ["Nb", "2i", 0.4712, 0.5158, 0.7508], ["O", "1a", 0, 0, 0], ["O", "1b", 0, 0, 0.5], ["O", "1c", 0, 0.5, 0], ["O", "1f", 0.5, 0, 0.5], ["O", "2i", 0.1613, 0.6618, 0.1702], ["O", "2i", 0.1624, 0.6752, 0.6692], ["O", "2i", 0.324, 0.345, 0.3353], ["O", "2i", 0.3624, 0.3035, 0.8315], ["F", "1d", 0.5, 0, 0], ["F", "1g", 0, 0.5, 0.5], ["F", "2i", 0.3409, 0.8287, 0.336], ["F", "2i", 0.3336, 0.8254, 0.8371]], "relaxed_in": "r²SCAN", "starting_structure": "a calculated one from the Materials Project"}, "values": {"filled_shells": {"Nb 4d": {"electrons_per_atom": 2.4, "centre_eV": -4.2, "lower_mark_eV": -6.3, "upper_mark_eV": -2.1}, "O 2p": {"electrons_per_atom": 4.8, "centre_eV": -2.57, "lower_mark_eV": -5.0, "upper_mark_eV": -1.0}, "F 2p": {"electrons_per_atom": 5.5, "centre_eV": -4.9, "lower_mark_eV": -6.7, "upper_mark_eV": -2.7}}, "shares_within_0.3_eV_of_the_valence_band_top_percent": {"O 2p": 98, "F 2p": 1, "Nb 4d": 1, "the rest": 1}, "shares_within_0.3_eV_of_the_conduction_band_bottom_percent": {"Nb 4d": 94, "F 2p": 3, "O 2p": 2, "the rest": 1}, "shares_of_the_highest_filled_state_percent": {"O 2p": 99, "F 2p": 1}, "shares_of_the_lowest_empty_state_percent": {"Nb 4d": 97, "F 2p": 2, "the rest": 1}}, "ground_state": {"method": "r²SCAN", "program": "our DFT code", "energy_above_hull_meV_per_atom": 95, "magnetic_order": "none"}, "notes_on_the_results": {"notes": ["The remaining notes are on the crystal's structure and ground state.", "The crystal lies 95 meV per atom above another structure of this formula, one from our own calculations in space group P3_121."]}, "run_times": {"this_property": ["Our DFT code, r²SCAN single point with density of states (24 atoms, 75 k-points, 576-point k-mesh for the density of states): 83 s on 16 vCPUs (Intel Xeon)."]}}